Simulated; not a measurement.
{"formula": "ThNCl", "space_group": "P4/nmm", "property": "Seebeck coefficient against doping and temperature", "of": {"carriers": "electrons"}, "method": {"name": "Boltzmann equation at a constant relaxation time, on r²SCAN's bands with spin–orbit coupling", "program": "The DFT code and BoltzTraP2 26.3.1", "known_error": "In our only tests with gaps over 1 eV in r²SCAN, on three oxides and TiCoSb, whose gaps reach 2.2 eV, it fell short of all 14 measured coefficients, typically by a third."}, "notes": ["BoltzTraP2 interpolated the bands from 353 k-points that symmetry leaves distinct, and misses further points near the edges by about 1 meV.", "Each mass is that of one parabolic band with as many electrons and the same conductivity or Seebeck coefficient.", "The values without an axis are for grains of all orientations side by side.", "While one sign of carrier conducts, the coefficient depends on how the relaxation time changes with energy, and not on its length. The second set of values has scattering in proportion to the density of states, which in doped crystals missed measurements by more, nearly always falling short, and sometimes had the wrong sign.", "The highest power factor is sought among the dopings of 10¹⁷ to 10²¹ per cm³ that give the coefficient the carriers' own sign, and leave the Fermi level within 0.5 eV of the gap.", "Doping only moves the Fermi level in the static crystal's bands, which is crude at 10²¹ per cm³. Phonon drag and polarons are left out, and whether the crystal can be so doped or so heated isn't calculated.", "The remaining notes are on the crystal's structure and ground state.", "The gap in r²SCAN is typically 20 to 30% too narrow, by our tests."], "values": {"net_doping_per_cm3": [1e+18, 1e+19, 1e+20, 1e+21], "seebeck_coefficient_microvolt_per_K": {"300 K": [-450, -257, -94, -22], "600 K": [-541, -344, -161, -42], "900 K": [-594, -397, -207, -61]}, "seebeck_coefficient_with_scattering_by_density_of_states_microvolt_per_K": {"300 K": [-400, -210, -64, -4], "600 K": [-490, -295, -118, -12], "900 K": [-542, -344, -158, -22]}, "seebeck_coefficient_by_axis_microvolt_per_K": {"a": {"300 K": [-451, -257, -95, -24], "600 K": [-542, -345, -162, -47], "900 K": [-596, -398, -209, -68]}, "c": {"300 K": [-450, -256, -94, -14], "600 K": [-540, -343, -159, -25], "900 K": [-589, -392, -201, -37]}}, "conductivity_over_relaxation_time_1e18_per_ohm_m_s": {"300 K": [0.039, 0.39, 3.8, 30], "600 K": [0.038, 0.38, 3.7, 29], "900 K": [0.036, 0.36, 3.5, 28]}, "conductivity_over_relaxation_time_by_axis_1e18_per_ohm_m_s": {"a": {"300 K": [0.045, 0.45, 4.3, 35], "600 K": [0.043, 0.43, 4.2, 34], "900 K": [0.041, 0.41, 4.0, 34]}, "c": {"300 K": [0.028, 0.28, 2.7, 20], "600 K": [0.027, 0.27, 2.6, 18], "900 K": [0.026, 0.25, 2.5, 17]}}, "fermi_level_above_the_conduction_band_bottom_eV": {"300 K": [-0.07, -0.01, 0.1, 0.44], "600 K": [-0.2, -0.07, 0.08, 0.44], "900 K": [-0.34, -0.16, 0.04, 0.42]}, "conductivity_mass_in_electron_masses": {"300 K": [0.72, 0.72, 0.74, 0.94], "600 K": [0.75, 0.75, 0.77, 0.97], "900 K": [0.78, 0.78, 0.8, 1.0]}, "seebeck_mass_in_electron_masses": {"300 K": [0.72, 0.72, 0.73, 0.72], "600 K": [0.72, 0.72, 0.73, 0.71], "900 K": [0.73, 0.73, 0.73, 0.7]}, "highest_power_factor_over_relaxation_time_1e10_W_per_m_K2_s": {"300 K": 3.6, "600 K": 9.7, "900 K": 17}, "doping_at_that_power_factor_per_cm3": {"300 K": 5e+19, "600 K": 1e+20, "900 K": 2e+20}, "seebeck_coefficient_at_that_power_factor_microvolt_per_K": {"300 K": -133, "600 K": -138, "900 K": -145}, "gap_of_these_bands_eV": 2.82}, "structure": {"origin_choice": 2, "cell": {"a": 4.089, "c": 7.01}, "sites": [["Th", "2c", 0.25, 0.25, 0.1646], ["N", "2a", 0.75, 0.25, 0], ["Cl", "2c", 0.25, 0.25, 0.6227]], "relaxed_in": "r²SCAN", "starting_structure": "a calculated one from the Materials Project"}, "ground_state": {"method": "r²SCAN", "program": "dft", "energy_above_hull_meV_per_atom": 0, "magnetic_order": "none"}, "notes_on_the_results": {"notes": ["The bands have a gap of 2.82 eV, against a gap of 2.82 eV without spin–orbit coupling. r²SCAN puts empty f bands too low and filled ones too high, so these results would be unreliable if the narrow f bands of Th lay near a band edge, which this calculation doesn't tell.", "Within 0.3 eV of their bottom, the conduction bands have minima at Γ (one valley)."]}, "run_times": {"this_property": ["r²SCAN+SOC single point with band energies, 3 runs (6 atoms, 72 k-points): from 8 s (bands at 50 k-points) to 15 s (bands at 192 k-points) on 16 vCPUs (AMD EPYC), summing to 34 s.", "BoltzTraP2, band interpolation and Boltzmann transport (6 atoms, 7 bands, 353 irreducible k-points): 5 s on 4 vCPUs (Intel Xeon).", "BoltzTraP2, band interpolation and search for valleys (6 atoms, 7 bands, 353 irreducible k-points): 3 s on 4 vCPUs (Intel Xeon).", "Together these used 9.6 vCPU-minutes."]}}